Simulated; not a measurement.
{"formula": "C16H11Cl2NO4", "space_group": "P-1", "property": "spin–orbit splittings at the band edges", "method": {"name": "r²SCAN with spin–orbit coupling", "program": "dft", "known_error": "In our tests on 11 semiconductors with no atom heavier than tellurium, r²SCAN's split-off energies were typically 5% under the measured ones (in Carrier and Wei, arXiv:cond-mat/0403409), while its gaps are usually too narrow, and its spin splittings have had only one test against measurement (Sakano et al., arXiv:1205.3005)."}, "notes": ["The bands, and so the gap, were made self-consistent with spin–orbit coupling, with no atom moved.", "The crystal has an inversion, which with time reversal keeps every level twofold, so no band's spins are split.", "Coordinates of k are in the reciprocal axes of the conventional cell.", "The remaining notes are on the crystal's structure and ground state.", "In a crystal of molecules, the gap in r²SCAN+rVV10 was typically 35 to 45% narrower than by G₀W₀ in our tests."], "caution": "The crystal's structure or ground state is in some doubt; see the notes after the results.", "values": {"r²SCAN_gap_without_the_coupling_eV": 2.94, "r²SCAN_gap_with_the_coupling_eV": 2.94, "valence_top_at": "near k = (0.5, 0.17, 0)", "conduction_bottom_at": "zone-boundary point k = (0.5, 0, 0.5)", "valence_spin_splitting_meV": 0, "valence_spin_splitting_coefficient_α_eV_Å": 0, "conduction_spin_splitting_meV": 0, "conduction_spin_splitting_coefficient_α_eV_Å": 0}, "structure": {"cell": {"a": 7.728, "b": 8.028, "c": 12.242, "alpha": 86.01, "beta": 81.74, "gamma": 72.16}, "sites": [["C", "2i", -0.033, 0.2979, 0.1123], ["C", "2i", 0.1282, 0.7477, 0.0905], ["C", "2i", 0.0573, 0.2194, 0.9191], ["C", "2i", 0.1009, 0.2404, 0.0233], ["C", "2i", 0.1264, 0.8773, 0.6203], ["C", "2i", 0.2158, 0.6655, 0.9018], ["C", "2i", 0.19, 0.4601, 0.3865], ["C", "2i", 0.2645, 0.69, 0.0028], ["C", "2i", 0.2014, 0.1834, 0.8224], ["C", "2i", 0.2789, 1, 0.4717], ["C", "2i", 0.2959, 0.1524, 0.4095], ["C", "2i", 0.3338, 0.341, 0.6763], ["C", "2i", 0.3973, 0.838, 0.4414], ["C", "2i", 0.4272, 0.1381, 0.318], ["C", "2i", 0.4505, 0.0252, 0.7114], ["C", "2i", 0.465, 0.1746, 0.6487], ["H", "2i", 0.0057, 0.3165, 0.191], ["H", "2i", 0.0113, 0.9249, 0.6839], ["H", "2i", 0.0838, 0.5674, 0.4278], ["H", "2i", 0.0985, 0.7877, 0.5671], ["H", "2i", 0.1636, 0.4541, 0.3018], ["H", "2i", 0.3205, 0.6188, 0.8326], ["H", "2i", 0.2495, 0.8103, 0.6581], ["H", "2i", 0.3247, 0.4779, 0.3866], ["H", "2i", 0.4062, 0.6655, 0.0144], ["H", "2i", 0.3908, 0.7201, 0.4882], ["H", "2i", 0.4405, 0.252, 0.2692], ["O", "2i", 0.147, 0.0295, 0.5588], ["O", "2i", 0.1794, 0.3041, 0.4474], ["O", "2i", 0.198, 0.3353, 0.7639], ["O", "2i", 0.3266, 0.4835, 0.6342], ["N", "2i", 0.3171, 0.0342, 0.8014], ["Cl", "2i", 0.1932, 0.7829, 0.2146], ["Cl", "2i", 0.3283, 0.1952, 0.0426]], "relaxed_in": "r²SCAN+rVV10", "starting_structure": "a measured one from the Crystallography Open Database"}, "ground_state": {"method": "r²SCAN+rVV10", "program": "dft", "energy_above_hull_meV_per_atom": 311, "magnetic_order": "none"}, "notes_on_the_results": {"notes": ["Without the coupling, neither edge is a threefold level that lies clear of the other bands, so no split-off energy is given.", "The remaining notes are on the crystal's structure and ground state.", "The crystal's relaxation moved far from the starting structure.", "Its volume ends 9% smaller than in the measured structure from which it began. The calculation leaves out thermal and zero-point expansion."]}, "run_times": {"this_property": ["r²SCAN single point, 2 runs (68 atoms): 10 s (18 k-points) and 38 s (64 k-points) on 16 vCPUs (Intel Xeon).", "r²SCAN single point with band energies, 2 runs (68 atoms, 18 k-points): 26 s (bands at 22 k-points) and 51 s (bands at 95 k-points) on 16 vCPUs (Intel Xeon).", "r²SCAN+SOC single point with band energies (68 atoms, 18 k-points, with a search for the band edges over many further k-points): 52 s on 16 vCPUs (Intel Xeon).", "Together these used 47 vCPU-minutes."]}}